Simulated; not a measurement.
{"formula": "Li4Fe2Cr3Ti3O16", "space_group": "P1", "property": "magnetic ground state among collinear orders", "method": {"name": "r²SCAN+U (U = 2.5 eV on Fe, 1 eV on Cr and 1.4 eV on Ti)", "program": "dft", "known_error": "On oxides and halides with a U in our tests, it told rightly whether a magnet has a net moment or is an antiferromagnet in 158 of 184, missed measured ordered moments by 0.3 μB on average, and gave an order to 10 of 11 that really have none. Its competing phases and elements may have used any of our builds. Put on one zero, their energies agreed within 0.13 meV per atom in nine of ten, but about one magnetic run in fifty ended in another state."}, "notes": ["The moments are spins alone, and a site's is that within a sphere whose radius is about 0.4 of its atom's shortest bond.", "A label such as Fe1 counts that element's sites, in the structure's order.", "In our tests on oxides, the gap in r²SCAN with a U missed measured ones by 0.5 eV on average, and was about as often too wide as too narrow."], "caution": "Some of these results are doubtful; see the notes after them.", "values": {"magnetic_order": "ferrimagnetic", "kind_of_order_is_decided_in_this_method": true, "net_moment_μB_per_formula_unit": 2.0, "magnetisation_T": 0.083, "site_moments_μB": {"Fe1": 3.99, "Fe2": 3.97, "Cr1": -1.77, "Cr2": -2.35, "Cr3": -2.37, "O3": 0.09, "O4": 0.08, "O5": 0.09, "O6": -0.03, "O7": 0.11, "O8": 0.13, "O9": 0.09, "O10": 0.09, "O11": 0.09, "O13": 0.09, "O14": 0.1, "O15": 0.16, "O16": 0.09}, "list_of_orders": [{"order": "the ground state's order (spins opposed in none of the Cr1–Cr2 pairs at 2.88 Å, all of the Cr2–Fe1 pairs at 3.10 Å, all of the Cr3–Fe2 pairs at 3.11 Å, all of the Cr1–Fe2 pairs at 3.54 Å and all at 3.59 Å)", "energy_meV_per_magnetic_atom": -34}, {"order": "spins opposed in none of the Cr1–Cr2 pairs at 2.88 Å, none of the Cr2–Fe1 pairs at 3.10 Å, all of the Cr3–Fe2 pairs at 3.11 Å, all of the Cr1–Fe2 pairs at 3.54 Å and all at 3.59 Å", "energy_meV_per_magnetic_atom": -31}, {"order": "spins opposed in none of the Cr1–Cr2 pairs at 2.88 Å, all of the Cr2–Fe1 pairs at 3.10 Å, none of the Cr3–Fe2 pairs at 3.11 Å, all of the Cr1–Fe2 pairs at 3.54 Å and all at 3.59 Å", "energy_meV_per_magnetic_atom": -28}, {"order": "spins opposed in all of the Cr1–Cr2 pairs at 2.88 Å, all of the Cr2–Fe1 pairs at 3.10 Å, all of the Cr3–Fe2 pairs at 3.11 Å, none of the Cr1–Fe2 pairs at 3.54 Å and all at 3.59 Å", "energy_meV_per_magnetic_atom": -27}, {"order": "parallel spins", "energy_meV_per_magnetic_atom": 0}]}, "structure": {"cell": {"a": 5.827, "b": 5.839, "c": 9.486, "alpha": 90.23, "beta": 89.95, "gamma": 60.23}, "sites": [["Li", "1a", 0, 0, 0], ["Li", "1a", -0.002, 0.0128, 0.4964], ["Li", "1a", 0.3357, 0.3381, 0.5977], ["Li", "1a", 0.6609, 0.6846, 0.1014], ["Fe", "1a", 0.34, 0.3468, 0.0022], ["Fe", "1a", 0.6758, 0.6692, 0.5016], ["Cr", "1a", 0.1763, 0.6789, 0.287], ["Cr", "1a", 0.6605, 0.1794, 0.2805], ["Cr", "1a", 0.8308, 0.8389, 0.7814], ["Ti", "1a", 0.1618, 0.1974, 0.272], ["Ti", "1a", 0.3422, 0.8349, 0.7763], ["Ti", "1a", 0.8391, 0.3455, 0.7814], ["O", "1a", 0.0025, 0.0082, 0.6817], ["O", "1a", 0.0047, 0.0104, 0.1841], ["O", "1a", 0.0325, 0.5013, 0.16], ["O", "1a", 0.1642, 0.1717, 0.8933], ["O", "1a", 0.1668, 0.6837, 0.8929], ["O", "1a", 0.3298, 0.3444, 0.3909], ["O", "1a", 0.3276, 0.8398, 0.3921], ["O", "1a", 0.4716, 0.4991, 0.1637], ["O", "1a", 0.4765, 0.0508, 0.1559], ["O", "1a", 0.5181, 0.9679, 0.6556], ["O", "1a", 0.5201, 0.5226, 0.6604], ["O", "1a", 0.6635, 0.6725, 0.8912], ["O", "1a", 0.6783, 0.1746, 0.8945], ["O", "1a", 0.8402, 0.3344, 0.3947], ["O", "1a", 0.8507, 0.8385, 0.3872], ["O", "1a", 0.965, 0.5223, 0.6578]], "relaxed_in": "r²SCAN+U (U = 2.5 eV on Fe, 1 eV on Cr and 1.4 eV on Ti)", "starting_structure": "a calculated one from the Materials Project"}, "ground_state": {"method": "r²SCAN+U", "program": "dft", "energy_above_hull_meV_per_atom": 39}, "notes_on_the_results": {"notes": ["By their coarse meshes of k-points, the list's energies can be several meV off.", "Spins are parallel out to 2.98 Å, and opposed in all of the Cr2–Fe1 pairs at 3.10 Å and in all of the Cr3–Fe2 pairs at 3.12 Å.", "This is the lowest state found from 51 collinear starts. The list's distances and energies, per Fe or Cr atom, are from rougher runs with fewer k-points, on the structure relaxed from parallel spins. With the two compared states relaxed and with the full k-points, this state lies 36 meV per Fe or Cr atom below parallel spins. The list leaves out further states, from −28 up.", "The electrons with a U may settle in several states, and this is the lowest that a search found in this cell."]}}